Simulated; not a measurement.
{"formula": "BaRuO4", "space_group": "P2_1/c", "property": "electric field gradients and quadrupole couplings", "method": {"name": "r²SCAN", "program": "dft", "known_error": "In our tests on 74 crystals, none a known magnet or with a U, 83 quadrupole couplings lay typically 10% from the measured ones, but small ones can be far off, and in four salts with nearly degenerate d orbitals Fe's Mössbauer splittings were mostly 1.6 to 3 times too large."}, "notes": ["The gradients are for atoms at rest. Vzz is the tensor's principal value of largest size. A coupling is the size of eQVzz/h, for the isotope's tabulated quadrupole moment Q (Stone, IAEA, INDC(NDS)-0833, 2021). A site's number counts its element's sites in the structure's order.", "The gradients are those of the magnetic state, whose order, uneven filling of the orbitals or slight distortion can give a site a gradient or an asymmetry that the structure's symmetry forbids. Where it makes a site's atoms differ, the largest is given. An NQR line leaves out the hyperfine field of that order, which would split it.", "The remaining notes are on the crystal's structure and ground state.", "r²SCAN can choose the wrong magnetic order, or give one to a crystal that really has none."], "caution": "The crystal's structure or ground state is in some doubt; see the notes after the results.", "structure": {"cell": {"a": 7.259, "b": 7.826, "c": 9.076, "beta": 126.64}, "sites": [["Ba", "4e", 0.1707, 0.1571, 0.2771], ["Ru", "4e", 0.3102, 0.6699, 0.1965], ["O", "4e", 0.1077, 0.6602, 0.6123], ["O", "4e", 0.1973, 0.5028, 0.2508], ["O", "4e", 0.3224, 0.621, 0.0111], ["O", "4e", 0.4038, 0.2263, 0.1272]], "relaxed_in": "r²SCAN", "starting_structure": "a calculated one from the Alexandria database"}, "values": {"sites": {"Ba": {"Vzz_1e21_V_per_m2": 9.52, "asymmetry": 0.13, "isotope": "137Ba", "quadrupole_coupling_size_MHz": 54.4, "highest_NQR_line_MHz": 27.3}, "Ru": {"Vzz_1e21_V_per_m2": -5.03, "asymmetry": 0.67, "isotope": "101Ru", "quadrupole_coupling_size_MHz": 55.9, "highest_NQR_line_MHz": 15.6}, "O1": {"Vzz_1e21_V_per_m2": 9.66, "asymmetry": 0.19, "Vzz_axis": "towards a neighbouring Ru", "isotope": "17O", "quadrupole_coupling_size_MHz": 5.98, "highest_NQR_line_MHz": 1.78}, "O2": {"Vzz_1e21_V_per_m2": 8.75, "asymmetry": 0.05, "Vzz_axis": "towards a neighbouring Ru", "isotope": "17O", "quadrupole_coupling_size_MHz": 5.42, "highest_NQR_line_MHz": 1.62}, "O3": {"Vzz_1e21_V_per_m2": 9.92, "asymmetry": 0.04, "Vzz_axis": "towards a neighbouring Ru", "isotope": "17O", "quadrupole_coupling_size_MHz": 6.14, "highest_NQR_line_MHz": 1.84}, "O4": {"Vzz_1e21_V_per_m2": 8.93, "asymmetry": 0.17, "Vzz_axis": "towards a neighbouring Ru", "isotope": "17O", "quadrupole_coupling_size_MHz": 5.53, "highest_NQR_line_MHz": 1.65}}}, "ground_state": {"method": "r²SCAN", "program": "dft", "energy_above_hull_meV_per_atom": 2, "magnetic_order": "antiferromagnetic"}, "notes_on_the_results": {"notes": ["By Löwdin's projections, O1's p orbital along the axis of Vzz holds 1.41 electrons, and the two across it 1.69 each on average; O3's p orbital along the axis of Vzz holds 1.41 electrons, and the two across it 1.69 each on average; O4's p orbital along the axis of Vzz holds 1.42 electrons, and the two across it 1.68 each on average. These counts move charge from anions to cations, so they compare only between sites with like neighbours, and to about 0.03 electron. They can explain a change of tens of percent in a gradient, but no smaller one.", "The remaining notes are on the crystal's structure and ground state.", "Without a U, the gap in r²SCAN of a compound with moments on an open d shell can be several times too narrow.", "The ground state leaves out spin–orbit coupling, which is strong on Ru, and can change or remove the moments, and with them the order and any gap."]}, "run_times": {"this_property": ["r²SCAN single point with electric field gradients (48 atoms, 48 k-points, spin-polarised): 36 s on 16 vCPUs (AMD EPYC).", "r²SCAN single point (48 atoms, 48 k-points, spin-polarised): 82 s on 16 vCPUs (Intel Xeon).", "Together these used 31 vCPU-minutes."]}}